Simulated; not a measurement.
{"formula": "Sr4NiGa3", "space_group": "Pmm2", "property": "Bader charges", "method": {"name": "r²SCAN, with Bader's analysis of the density", "program": "our DFT code", "known_error": "In our tests on over 100 crystals, our DFT code's and VASP's mean charges of an element differed by 0.01 e in the median, and by about 0.3 e at most, in perchlorates, where our DFT code's match a calculation with all the electrons."}, "notes": ["Sites are numbered by element in the order of the structure's list, and are given only where an element's atoms differ by 0.05 e or more.", "A Bader charge is not an oxidation state: in a salt it's usually smaller, and in an alloy it also counts how the atoms share the space.", "Our own script averages the atoms' charges, and gives any maximum of the density on a bond between two like atoms of a non-metal or metalloid to those atoms.", "Electrons between the atoms, as in an electride, count as an atom's unless the density has a maximum there."], "structure": {"cell": {"a": 4.37, "b": 4.751, "c": 11.526}, "sites": [["Sr", "1a", 0, 0, 0], ["Sr", "1b", 0, 0.5, 0.4899], ["Sr", "1c", 0.5, 0, 0.712], ["Sr", "1d", 0.5, 0.5, 0.2105], ["Ni", "1a", 0, 0, 0.314], ["Ga", "1b", 0, 0.5, 0.7949], ["Ga", "1c", 0.5, 0, 0.398], ["Ga", "1d", 0.5, 0.5, 0.9153]], "relaxed_in": "r²SCAN", "starting_structure": "a calculated one from the Alexandria database"}, "values": {"mean_charges_e": {"Sr": 1.26, "Ni": -1.27, "Ga": -1.26}, "charges_of_unlike_sites_e": {"Ga1": -1.3, "Ga2": -1.14, "Ga3": -1.32}, "mean_basin_volumes_Å3": {"Sr": 23.7, "Ni": 33.0, "Ga": 37.2}}, "ground_state": {"method": "r²SCAN", "program": "our DFT code", "energy_above_hull_meV_per_atom": 56, "magnetic_order": "none"}, "run_times": {"this_property": ["Our DFT code, r²SCAN single point with Bader charges (8 atoms, 384 k-points): 51 s on 4 vCPUs (AMD EPYC)."]}}